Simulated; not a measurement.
{"formula": "CaMn7O12", "space_group": "Im-3", "property": "plasma frequency and Fermi velocity", "method": {"name": "r²SCAN+U (U = 1.7 eV on Mn)", "program": "The DFT code and BoltzTraP2 26.3.1", "known_error": "In our tests on 28 metals, its plasma frequencies missed the measured ones by 13% in the median and were mostly too high, most of all in the magnets Fe and FeSn, at 1.7 and 2.6 times the measured."}, "notes": ["BoltzTraP2 interpolated the bands from 226 irreducible k-points. The sums over the Fermi surface are at 300 K, without spin–orbit coupling. The plasma frequency is Drude's, unscreened. All electrons are taken to have one mean free path λ, which isn't calculated. Correlations that make electrons heavier are left out.", "These figures depend on the U, and this method can leave a real Mott insulator metallic.", "These are the figures of the magnetic order that is given, and can change much with that order.", "The remaining notes are on the crystal's structure and ground state.", "r²SCAN+U can choose the wrong magnetic order, or give one to a crystal that really has none."], "caution": "The crystal's structure or ground state is in some doubt; see the notes after the results.", "structure": {"cell": {"a": 7.388}, "sites": [["Ca", "2a", 0, 0, 0], ["Mn", "6b", 0, 0.5, 0.5], ["Mn", "8c", 0.25, 0.25, 0.25], ["O", "24g", 0, 0.1785, 0.3089]], "relaxed_in": "r²SCAN+U (U = 1.7 eV on Mn)", "starting_structure": "a measured one from the Crystallography Open Database"}, "values": {"plasma_frequency_eV": 2.79, "rms_fermi_velocity_1e5_m_per_s": 4.94, "resistivity_times_mean_free_path_1e-16_ohm_m2": 31.6, "spin_polarisation_of_current_percent": 100}, "ground_state": {"method": "r²SCAN+U", "program": "dft", "energy_above_hull_meV_per_atom": 0, "magnetic_order": "ferromagnetic", "kind_of_order_is_decided_in_this_method": false}, "notes_on_the_results": {"notes": ["The mean plasma frequency is 2.79 eV for the majority spin and 0.00 eV for the minority spin, which add in squares. In these sums the two spins have 0.12 and 0.00 states per eV and atom. With one relaxation time, the current's spin polarisation is 100%, in favour of the majority spin.", "The remaining notes are on the crystal's structure and ground state.", "The crystal's relaxation began in space group R-3 with 20 atoms in the primitive cell, and ended within 0.03 Å of the higher symmetry of space group Im-3.", "The Mn ions lie on a symmetry axis and, by a rough count from the net moment, may have their d level partly filled, and no run started from a Jahn–Teller distortion that alternates from ion to ion. So r²SCAN+U could have missed a gap that needs such a distortion, or an order of the orbitals or charges.", "The ground state's Fermi level lies about 1.0 eV above a gap of about 0.5 eV, with 3 electrons between them for every 20 atoms.", "The crystal comes out as a metal with its U, which suits insulators: a U favours moments, and an order of charges or orbitals that would open a gap can be missed."]}, "run_times": {"this_property": ["r²SCAN+U single point with band energies, 3 runs (20 atoms, 8×8×8 k-mesh, spin-polarised): from 33 s (bands at 69 k-points) to 56 s (bands at 320 k-points) on 16 vCPUs (AMD EPYC), summing to 2.4 min.", "BoltzTraP2, band interpolation and Boltzmann transport, 2 runs (20 atoms, 5 bands): 3 s (69 irreducible k-points) and 4 s (226 irreducible k-points) on 4 vCPUs (AMD EPYC).", "Together these used 38 vCPU-minutes."]}}